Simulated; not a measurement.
{"formula": "FeCoAlSi", "space_group": "F-43m", "property": "altermagnetism and spin splitting", "method": {"name": "r²SCAN", "program": "dft", "known_error": "Its classing of a given order agreed with a second analysis for all 137 antiferromagnets in our tests, so it is as sure as the calculated order and structure."}, "notes": ["The remaining notes are on the crystal's structure and ground state.", "r²SCAN puts the magnetic metals Cr, Fe and Co too low in energy beside many of their compounds, so one that has been made can seem unstable, most of all where that element is among its competing phases.", "r²SCAN can give a metal moments that are too large, or that the real one lacks, and can choose the wrong order."], "caution": "The crystal's structure or ground state is in some doubt; see the notes after the results.", "values": {"is_altermagnet": false, "largest_spin_moment_within_a_sphere_μB": 0.64}, "structure": {"cell": {"a": 5.549}, "sites": [["Fe", "4a", 0, 0, 0], ["Co", "4b", 0.5, 0.5, 0.5], ["Al", "4c", 0.25, 0.25, 0.25], ["Si", "4d", 0.75, 0.75, 0.75]], "relaxed_in": "r²SCAN", "starting_structure": "a calculated one from the Alexandria database"}, "ground_state": {"method": "r²SCAN", "program": "dft", "energy_above_hull_meV_per_atom": 20, "magnetic_order": "antiferromagnetic"}, "notes_on_the_results": {"notes": ["In the calculated order, spins are opposed in 2/3 of the Fe–Fe pairs at 3.92 Å and in none at 5.55 Å. The real crystal's pattern can be another.", "It isn't an altermagnet, since a translation takes one spin's atoms to the other's, which makes the two spins' bands the same at every k-point. None of the orders that were searched is one.", "The remaining notes are on the crystal's structure and ground state.", "In its magnetic order, a distortion strains the crystal by up to 0.7%, which is averaged out in the structure that is given."]}}